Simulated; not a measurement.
{"formula": "LiHgPu2O8", "space_group": "Cmmm", "property": "relaxed structure and formation energy", "method": {"name": "r²SCAN+U (U = 1 eV on Pu)", "program": "dft", "known_error": "On 18 oxides and halides of Np and Pu in our tests, each left out of the fit of its elements' energies, it missed measured formation enthalpies by 0.04 eV per atom on average, but, partly against estimated enthalpies, it put some halides 0.05 to 0.27 too low."}, "notes": ["A learned potential took the relaxation's first steps, and DFT finished it. No distortion of lower symmetry was looked for, except any that an order of spins or orbitals brings, so the crystal may be unstable against one.", "The values with spin–orbit coupling rest on a further run, with no atom moved and the spins started along c. All the others leave it out.", "The hull is built from a list of measured and predicted phases of these elements, in the same method. Most of those were relaxed by a learned potential and then loosely by DFT, which in a few left the potential's cell as it was.", "The energies of the metals with a U, and of O₂, F₂ and Cl₂, each have a shift that is fitted to measured formation enthalpies.", "The density takes Pu's mass number as 244.", "A label such as O1 counts that element's sites, in the structure's order.", "The formation energy is relative to bcc Li, solid Hg, Pu's fitted energy and O₂'s fitted energy.", "Our list of phases has no other structure of this formula, so none was compared.", "The moments on plutonium are the spins alone, without the orbital moment, which opposes the spin and is usually as large or larger. The real moments on plutonium, and their order, may be quite different, or they may vanish.", "Plutonium has no stable isotope, so this crystal is radioactive.", "The formation energy isn't corrected for spin–orbit coupling.", "In our tests on NpO₂ and PuO₂, the gap in r²SCAN+U was 0.9 to 1.4 eV too narrow (against the measured gaps in McCleskey et al., J. Appl. Phys. 113, 013515, 2013).", "r²SCAN+U can choose the wrong magnetic order, or give one to a crystal that really has none."], "caution": "Some of these results are doubtful; see the notes after them.", "structure": {"cell": {"a": 6.616, "b": 7.098, "c": 7.109}, "sites": [["Li", "2a", 0, 0, 0], ["Hg", "2d", 0, 0, 0.5], ["Pu", "4l", 0, 0.5, 0.2386], ["O", "4g", 0.3028, 0, 0], ["O", "4h", 0.3057, 0, 0.5], ["O", "8n", 0, 0.2464, 0.2328]], "relaxed_in": "r²SCAN+U (U = 1 eV on Pu)", "before_relaxation": {"source": "a calculated one from the Alexandria database", "space_group": "Cmmm", "cell": {"a": 6.817, "b": 7.067, "c": 7.051}, "sites": [["Li", "2a", 0, 0, 0], ["Hg", "2d", 0, 0, 0.5], ["Pu", "4l", 0, 0.5, 0.2415], ["O", "4g", 0.3117, 0, 0], ["O", "4h", 0.3116, 0, 0.5], ["O", "8n", 0, 0.2374, 0.2346]]}}, "values": {"formation_energy_eV_per_atom": -2.047, "energy_above_hull_meV_per_atom": 127, "band_gap_eV": 0.28, "gap_is_direct": false, "least_direct_gap_eV": 0.33, "density_g_per_cm3": 8.19, "volume_Å3_per_atom": 13.91, "magnetic_order": "ferromagnetic", "kind_of_order_is_decided_in_this_method": false, "net_moment_μB_per_formula_unit": 3.0, "band_gap_with_spin_orbit_eV": 0.3, "dimensions_of_bonding": 3, "is_polar": false, "nearest_neighbours_Å": {"Pu–O": 1.8, "Li–O": 2.0, "Hg–O": 2.02}, "neighbours": {"Li": "6 O (2 at 2.00 and 4 at 2.41 Å, the nearest two 180° apart) [LiO₆ octahedron, uneven bonds, angles 87 to 93°]", "Hg": "6 O (2 at 2.02 and 4 at 2.58 Å, the nearest two 180° apart)", "Pu": "6 O (2 at 1.80, 2 at 2.14 and 2 at 2.26 Å, the nearest two 177° apart) [PuO₆ octahedron, uneven bonds, angles 69 to 108°]", "O1": "1 Li at 2.00 Å and 2 Pu at 2.14 Å", "O2": "1 Hg at 2.02 Å and 2 Pu at 2.26 Å", "O3": "1 Pu at 1.80 Å, 1 Li at 2.41 Å and 1 Hg at 2.58 Å"}, "shortest_distances_of_other_pairs_Å": {"Pu–Pu": 3.39, "Li–Hg": 3.55, "Li–Pu": 3.72, "Hg–Pu": 3.79}, "lowest_mixture_of_other_formulas": [{"formula": "PuO2", "space_group": "Fm-3m", "share_of_atoms": 0.45, "formation_energy_eV_per_atom": -3.613, "structure_is_from": "the Materials Project"}, {"formula": "Li5PuO6", "space_group": "C2/m", "share_of_atoms": 0.2, "formation_energy_eV_per_atom": -2.348, "structure_is_from": "Alexandria"}, {"formula": "O2", "share_of_atoms": 0.183}, {"formula": "HgO", "space_group": "Pnma", "share_of_atoms": 0.167, "formation_energy_eV_per_atom": -0.477, "structure_is_from": "the Materials Project"}], "energy_above_that_mixture_meV_per_atom": 127}, "notes_on_the_results": {"notes": ["Another state ties with parallel spins, which are shown by convention.", "Through its 6 O, Li shares edges with 2 Hg, and corners with 8 Pu. Through its 6 O, Hg shares edges with 2 Li, and corners with 8 Pu. Through its 6 O, Pu shares edges with 2 Pu, and corners with 4 Li and 4 Hg.", "The magnetic order is undecided, since the lowest states are too close to rank with confidence.", "The gap depends on the order: in r²SCAN+U and on the same k-points, another state, with opposed spins and no net moment, has a gap that is 0.11 eV wider.", "Occupations of the f shells' natural orbitals, out of 1 for each spin, with U = 1 eV on Pu: Pu, majority 0.99, 0.76, 0.65, 0.37, 0.33, 0.21, 0.15 and minority 0.56, 0.26 × 2, 0.17, 0.11, 0.09, 0.01. These 5f orbitals are found without spin–orbit coupling, which would mix them, so the real states are combinations of them.", "The electrons with a U may settle in several states, and this is the lowest that a search found in this cell.", "The band gap is indirect, from Γ to the zone-boundary point k = (0, 0, 0.5). Both edges of the gap belong to the majority spin. The least direct gap within one spin lies at the zone-boundary point k = (0.5, 0.5, 0.5). Here k is in the reciprocal axes of the conventional cell.", "Spin–orbit coupling changes the gap by at most a third, and on average narrows the direct gaps by under a third of the least one, so the bands are taken not to be inverted by it."]}, "run_times": {"relaxation_and_ground_state": ["The learned potential PET-OMat, first guess at the structure, which DFT may not use (12 atoms): 8 s on 4 vCPUs (Intel Xeon).", "r²SCAN+U single point, 18 runs: from 19 s (12 atoms, 32 k-points, spin-polarised, light settings) to 78 s (24 atoms, 48 k-points, spin-polarised, light settings) on 4 vCPUs (Intel Xeon), summing to 13 min.", "r²SCAN+U single point, 10 runs (spin-polarised): from 13 s (24 atoms, 54 k-points, light settings) to 48 s (48 atoms, 24 k-points, light settings) on 16 vCPUs (Intel Xeon), summing to 4.3 min.", "r²SCAN+U search for the lowest filling of the orbitals, 2 runs (12 atoms, 16 k-points, spin-polarised, light settings): 15 s to 2.8 min each on 4 vCPUs (Intel Xeon).", "r²SCAN+U relaxation, 3 runs (spin-polarised): from 37 s (12 atoms, 216 k-points, 2 steps) to 1.9 min (24 atoms, 108 k-points, 2 steps) on 16 vCPUs (Intel Xeon), summing to 3.9 min.", "r²SCAN+U single point with band energies, 2 runs (12 atoms, 216 k-points, spin-polarised): 29 s (bands at 56 k-points) and 45 s (bands at 140 k-points) on 16 vCPUs (Intel Xeon).", "r²SCAN+U single point with band energies (12 atoms, 72 k-points, bands at 16 k-points, spin-polarised): 43 s on 4 vCPUs (Intel Xeon).", "r²SCAN+U+SOC single point with band energies, 2 runs (12 atoms, 72 k-points): 60 s (bands at 16 k-points) and 2.7 min (with a search for the band edges over many further k-points) on 16 vCPUs (Intel Xeon).", "Together these used 4.6 vCPU-hours."]}}